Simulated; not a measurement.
{"formula": "Ag2S", "space_group": "Cmcm", "property": "surface energy and band edges", "of": {"face": "(0 1 0)", "termination": "S, with Ag at 0.78 Å beneath it as cut"}, "method": {"name": "r²SCAN on a slab, with HSE06 for the band edges that are marked so", "program": "dft", "known_error": "In our tests on ten faces, ionisation energies were on average 0.4 eV off in HSE06 and 0.8 in r²SCAN, and up to 1.1 and 1.7 too low (MgO), and seven faces' affinities 0.3 and 0.4 eV off on average, and up to 0.9 and 1.2; the surface energy is untested."}, "notes": ["The cut breaks 5.7 Ag–S (2.70 Å) bonds per nm², for the two new faces together.", "The slab is bare and stoichiometric. A learned potential (PET-OMat) chose its cut and starting positions, from which r²SCAN relaxed it, with its middle held. A reconstruction may have been missed.", "The remaining notes are on the crystal's structure and ground state.", "r²SCAN puts Cu's and Ag's filled d levels too high, so such a compound's gap is typically 0.6 to 1.1 eV too narrow, and can close."], "caution": "The crystal's structure or ground state is in some doubt; see the notes after the results.", "structure": {"cell": {"a": 4.759, "b": 6.964, "c": 7.379}, "sites": [["Ag", "4a", 0, 0, 0], ["Ag", "4c", 0, 0.3872, 0.25], ["S", "4c", 0, 0.7751, 0.25]], "relaxed_in": "r²SCAN", "starting_structure": "a measured one from the Crystallography Open Database", "slab": {"atoms": 42, "thickness_A": 24.4, "surface_cell": {"a": 4.76, "b": 7.38, "gamma": 90.0}}}, "values": {"surface_energy_J_per_m2": 0.27, "ionisation_energy_eV": 6.11, "electron_affinity_eV": 4.62, "ionisation_energy_hse06_eV": 6.56, "electron_affinity_hse06_eV": 4.46, "gap_at_face_eV": 1.5, "tensile_surface_stress_averaged_over_directions_N_per_m": 0.5, "outer_atoms_move_out_from_slab_middle_A": {"S": 0.05}}, "measured": ["Measured on Ag2S (P21/c): electron affinity 3.66 eV."], "ground_state": {"method": "r²SCAN", "program": "dft", "energy_above_hull_meV_per_atom": 0, "magnetic_order": "none"}, "notes_on_the_results": {"notes": ["The remaining notes are on the crystal's structure and ground state.", "Its volume ends 8% larger than in the measured structure from which it began, which is beyond the usual error.", "The crystal's relaxation began in space group P2_1/c with 12 atoms in the primitive cell, and ended within 0.03 Å of the higher symmetry of space group Cmcm.", "Only estimates put some other structures of this formula higher, so one may still be lower. They rest partly on a stored DFT result in the DFT code's r²SCAN+rVV10, shifted by a fit to the scale of the DFT code's r²SCAN, and partly on a structure that a learned potential relaxed, and DFT didn't."]}, "run_times": {"this_property": ["The learned potential PET-OMat, first guess at the structure, which DFT may not use (6 atoms): 8 s on 4 vCPUs (AMD EPYC).", "The learned potential PET-OMat, screening and relaxations of candidate slabs, 3 runs (at most 128 atoms): from 65 s (1 face) to 9.1 min (13 faces) on 16 vCPUs, summing to 12 min.", "r²SCAN relaxation in a fixed cell, 6 runs (cell with vacuum): from 19 s (30 atoms, 12 k-points, 6 steps) to 62 s (72 atoms, 6 k-points, 7 steps) on 16 vCPUs (AMD EPYC), summing to 3.7 min.", "r²SCAN single point, 6 runs: from 5 s (6 atoms, 108 k-points) to 27 s (30 atoms, 15 k-points, cell with vacuum) on 4 vCPUs (AMD EPYC), summing to 95 s.", "r²SCAN single point, 5 runs (cell with vacuum): from 14 s (36 atoms, 9 k-points) to 32 s (72 atoms, 6 k-points) on 16 vCPUs (AMD EPYC), summing to 1.8 min.", "r²SCAN single point with band energies, 3 runs (cell with vacuum): from 37 s (42 atoms, 15 k-points, bands at 22 k-points) to 94 s (72 atoms, 6 k-points, bands at 14 k-points) on 16 vCPUs (AMD EPYC), summing to 3.0 min.", "r²SCAN single point with band energies, 2 runs (6 atoms, bands at 1 k-point): 5 s (75 k-points) and 6 s (144 k-points) on 4 vCPUs (AMD EPYC).", "HSE06 single point with band energies (6 atoms, 144 k-points, bands at 5 k-points): 23 s on 16 vCPUs (AMD EPYC).", "HSE06 single point, 2 runs (cell with vacuum): 70 s (48 atoms, 2 k-points) and 71 s (30 atoms, 6 k-points) on 16 vCPUs (AMD EPYC).", "Together these used 6.2 vCPU-hours.", "These runs were for 3 cuts of its faces together."]}}